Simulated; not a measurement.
{"formula": "Y3ZrO6", "space_group": "R-3", "property": "band gap", "method": {"name": "HSE06, without phonons or spin–orbit coupling, but for the values that name the coupling", "program": "dft"}, "notes": ["Coordinates of k are in the reciprocal axes of the conventional cell."], "values": {"band_gap_eV": 0.45, "gap_type": "indirect", "valence_top_at": "zone-boundary point k = (0, 1, 0.5)", "conduction_bottom_at": "Γ", "least_direct_gap_eV": 1.08, "least_direct_gap_at": "zone-boundary point k = (0, 1, 0.5)", "band_gap_with_spin_orbit_eV": 0.45}, "structure": {"cell": {"a": 9.476, "c": 11.17}, "sites": [["Y", "18f", 0.0368, 0.256, 0.2166], ["Zr", "3a", 0, 0, 0], ["Zr", "3b", 0, 0, 0.5], ["O", "18f", 0.0289, 0.2278, 0.4151], ["O", "18f", 0.032, 0.1871, 0.8849]], "relaxed_in": "r²SCAN", "starting_structure": "a calculated one from the Alexandria database"}, "ground_state": {"method": "r²SCAN", "program": "dft", "energy_above_hull_meV_per_atom": 88, "band_gap_eV": 0.19, "magnetic_order": "none"}, "notes_on_the_results": {"notes": ["Spin–orbit coupling doesn't change the gap in r²SCAN on this structure, and so is taken not to change HSE06's."], "on_the_method": {"known_error": "In our tests on 27 semiconductors to which it gave under 1 eV, HSE06 missed the measured gap by 0.2 eV on average."}}, "run_times": {"this_property": ["HSE06 single point with band energies (20 atoms, 54 k-points, bands at 3 k-points): 34 s on 16 vCPUs (AMD EPYC).", "r²SCAN+SOC single point with band energies (20 atoms, 54 k-points, with a search for the band edges over many further k-points): 11 s on 16 vCPUs (AMD EPYC).", "Together these used 12 vCPU-minutes.", "Of these, the runs added for a study of the band edges with spin–orbit coupling (methods run: r²SCAN+SOC) used 2.9 vCPU-minutes.", "A calculation may also rest on runs that weren't added for it."]}}